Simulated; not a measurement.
{"fragment": "O2", "formula": "O2", "face": "NiAl(100)", "about": "Part of a network of reactions for the thermal atomic layer deposition of NiAl on itself. The slab was cut from the crystal at rev-vdW-DF2's lattice (a = 2.881 Å), and is 8.6 Å thick, with its lowest 57% of atoms held and Al outermost. In rev-vdW-DF2 its surface energy is 26% above that of the lowest face that was tried, (110), at chemical potentials midway between those of the film's equilibria with its two neighbouring solids. In rev-vdW-DF2's tests of this slab with Cl, CO and an adatom, a finer k-mesh than the energies' moved an energy of adsorption by up to 0.02 eV (1.4%), a wider cell (where the site was the same) by 0.007 eV (0.4%), and more held layers by 0.03 eV (1.9%), where the percentages are of those energies' mean size.", "method": "Plane-wave PAW DFT. rev-vdW-DF2 made the structures and vibrations, from starts that learned potentials proposed, and r²SCAN+rVV10, optB88-vdW and RPBE are single points on those structures. optB88-vdW is close kin to rev-vdW-DF2, so their agreement shows little, and RPBE has no dispersion, so it binds large fragments too weakly. A star marks what is adsorbed. Each fragment is alone in its cell on a clean face, where a film that grows is crowded and rough. Energies are electronic, with no zero-point energy unless they say so. The slab is Al48Ni36, with its lowest 48 atoms held, in a cell of 1.00 nm² by 22.5 Å, with a dipole correction. Its k-mesh is 2×2 shifted for structures and 3×3 shifted for energies, which are extrapolated from a Gaussian smearing of 0.2 eV. Each energy had a search for lower electronic states. rev-vdW-DF2's also tested for a magnet, and the other methods have spin only where it found one. Free molecules and solids were relaxed in rev-vdW-DF2 too, in cells and meshes of their own, and each method has one cutoff for them and the slab. Atoms count as bonded within 1.22 times the sum of their covalent radii plus 0.1 Å, and hollows of different stacking aren't told apart. Wavenumbers are with the slab held still, so by the reduced mass the stretch of a bond to one of its atoms is too low, by up to about half where that atom is much the lighter.", "search": "The learned potential PET-MAD relaxed 40 starts, which were made by bringing the free molecule down onto the face, and as that could put its centre on the slab, 24 more that were docked. It then tried 16 changes to the lowest. Another learned potential relaxed 48 more starts. DFT relaxed 3 of the proposed structures.", "known_errors": ["Against 9 binding energies of H, O and small molecules on Ru, Rh and Ir, derived from measurements, the mean absolute error was 0.33 eV (29% of the mean size) in rev-vdW-DF2, 0.49 (43%) in r²SCAN+rVV10, 0.33 (29%) in optB88-vdW and 0.29 (25%) in RPBE. In rev-vdW-DF2, all of them were too strong. RPBE's error is mostly that of NH₃ and two alkanes, which it binds too weakly or not at all. In rev-vdW-DF2, 7 differences between them of over 0.2 eV (0.61 on average) were 25% off, and 100% had the right sign. So rev-vdW-DF2 missed our pass mark (0.2 eV and 25%, with differences under 50% off and 85% right in sign). Trends between faces are barely tested. No measured case had a halogen, a precursor or a large ligand, or was on Mo or a compound.", "A random 75 early fragments were searched again, about three times as hard and from another seed. In rev-vdW-DF2 that found a state over 0.1 eV lower (3% of a mean formation energy) in 6 of them, by at most 0.8 eV. The larger ones among them had had about 50 to 65 starts on PET-MAD, where later ones have 112."], "first_starts_that_became_something_else_on_PET-MAD": {"2 O*": 33}, "adsorption_energy_eV": {"reaction": "O2(g) → O2*", "unpaired_electrons_in_the_gas": 2, "rev-vdW-DF2": -3.91, "r²SCAN+rVV10": -3.92, "optB88-vdW": -4.08, "RPBE": -3.27, "range": "0.81 eV, 21% of their mean size (0.17 eV without RPBE)", "signs": "agree"}, "formation_energy_eV": {"reaction": "2 H2O(g) → O2* + 2 H2(g)", "rev-vdW-DF2": 0.94, "r²SCAN+rVV10": 1.04, "optB88-vdW": 0.69, "RPBE": 1.45, "range": "0.76 eV, 74% of their mean size (0.35 eV without RPBE)", "signs": "agree"}, "desorption": {"about": "Whole, by detailed balance with an ideal gas, assuming that every collision sticks with no barrier, on 15 sites a nm². It may react sooner. The adsorbate's atoms vibrate harmonically on a rigid slab, with imaginary modes and those under 50 cm⁻¹ raised to that, which understates the entropy of what is loosely bound.", "°C": [200, 300, 400], "rev-vdW-DF2_zero_point_change_on_adsorbing_eV": 0.04, "free_energy_of_adsorption_at_10_Pa_eV": {"rev-vdW-DF2": [-2.75, -2.51, -2.28], "r²SCAN+rVV10": [-2.76, -2.52, -2.29], "optB88-vdW": [-2.91, -2.67, -2.44], "RPBE": [-2.11, -1.87, -1.64]}, "log10_rate_constant_per_s": {"rev-vdW-DF2": [-25.1, -18.0, -13.0], "r²SCAN+rVV10": [-25.2, -18.1, -13.1], "optB88-vdW": [-26.9, -19.4, -14.2], "RPBE": [-18.3, -12.3, -8.2], "range": [8.6, 7.1, 6.0], "range_without_RPBE": [1.8, 1.4, 1.2]}}, "in_rev-vdW-DF2": {"bonded": "O to 1 Al (×2)", "bonds_to_the_slab_Å": {"O1–Al(s)": [1.79], "O2–Al(s)": [1.79]}, "own_bonds_Å": {"O1–O2": 1.48}, "bader_charge_e": -1.61, "bader_charges_e": {"O1": -0.81, "O2": -0.81}, "work_function_eV": {"clean": 4.22, "with_it": 4.8}, "largest_move_of_a_slab_atom_Å": 0.11, "wavenumbers_cm-1": "60 104 206 483 533 806", "poses_and_their_eV_above_it_on_the_structures_mesh": [["O to 1 Al (×2)", 0.0], ["O to 1 Al (×2)", 0.02]], "structure_Å": "O1 0.00 0.00 1.75; O2 0.82 1.23 1.75; Al(s) -0.37 -0.55 0.09; Al(s) 1.18 1.78 0.09"}, "doubts": ["Some of these results are doubtful; see the notes after them."], "notes_on_the_results": {"doubts": ["In DFT 1 of its 3 starts didn't stay whole, and the lowest of those became 2 O*, so this minimum may be a high and short-lived one, whose energy is no guide to how strongly the face binds it."]}, "run_times": ["a search for a fragment's poses with the learned potential PET-MAD (86 atoms): 330 s on 16 vCPUs (AMD EPYC).", "relaxations with a learned potential, and not DFT (86 atoms): 9 s on one shared H100.", "rev-vdW-DF2 relaxation of a slab, 4 runs (84 to 86 atoms): 53 to 243 s each on 16 vCPUs (AMD EPYC, Intel Xeon).", "rev-vdW-DF2 single point on a slab, with a search for lower electronic states, 3 runs (84 to 86 atoms): 33 to 310 s each on 16 vCPUs (AMD EPYC, Intel Xeon).", "r²SCAN+rVV10 single point on a slab, with a search for lower electronic states, 2 runs (84 to 86 atoms): 131 to 365 s each on 16 vCPUs (AMD EPYC, Intel Xeon).", "optB88-vdW single point on a slab, with a search for lower electronic states, 2 runs (84 to 86 atoms): 44 to 46 s each on 16 vCPUs (AMD EPYC).", "RPBE single point on a slab, with a search for lower electronic states, 2 runs (84 to 86 atoms): 25 to 31 s each on 16 vCPUs (AMD EPYC).", "rev-vdW-DF2 force constants of an adsorbate by finite differences in the DFT code (86 atoms): 136 s on 16 vCPUs (AMD EPYC)."]}